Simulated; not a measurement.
{"formula": "TbNiGa4", "space_group": "Cmcm", "property": "optical response and colour of a metal", "method": {"name": "r²SCAN", "program": "our DFT code", "known_error": "In our tests on 21 metals, its reflectance near 633 nm missed the measured one by 4 percentage points in the median, but by 19 to 28 in copper, TiN and AuAl₂, and in an earlier test by 38 in VN."}, "notes": ["The spectrum is that of independent particles, without local fields or spin–orbit coupling. The free electrons' damping isn't calculated, but taken as 0.1 eV. The transitions between bands are smeared by 0.1 eV, and their lifetimes, which would smooth peaks and dips, are left out.", "A reflectance is a flat surface's at normal incidence, and the colour is that of its mirror reflection in daylight. They and ε are means over polarisations. The film is free-standing and has that mean ε, and the sunlight is AM1.5G. The sphere is far smaller than the wavelength, and a value for a range is a mean over photon energy.", "The 4f electrons of Tb are held in the core, so every transition from or to them is missing.", "The lowest plasmon is taken as the first energy at which ε₁ rises through zero with an ε₂ under 2, or under 5 if that zero is sharp. The strongest peak of energy loss can lie far higher. Over 8 eV ε₁ often grazes zero, so the plasmon can be many eV wide, and another zero could have counted. Its energy hasn't been tested against measurement.", "The remaining notes are on the crystal's structure and ground state.", "Tb is calculated as trivalent, with its 4f electrons held in the core, so their moment and levels are left out. Its PAW file is pslibrary's, regenerated with an added f projector that was set by agreement with VASP."], "structure": {"cell": {"a": 4.066, "b": 15.205, "c": 6.522}, "sites": [["Tb", "4c", 0, 0.3819, 0.25], ["Ni", "4c", 0, 0.7241, 0.25], ["Ga", "4a", 0, 0, 0], ["Ga", "4c", 0, 0.572, 0.25], ["Ga", "8f", 0, 0.1866, 0.0522]], "relaxed_in": "r²SCAN", "starting_structure": "a calculated one from the Materials Project"}, "values": {"unscreened_plasma_energy_of_free_electrons_eV": 4.78, "least_unscreened_plasma_energy_over_polarisations_eV": 3.63, "polarisation_of_plasmon_and_onset": "along a", "lowest_plasmon_eV": 14.61, "interband_onset_eV": null, "reflectance_percent": {"450 nm": 60, "550 nm": 59, "633 nm": 61, "650 nm": 61}, "permittivity_at_633_nm": {"ε1": -3.2, "ε2": 27}, "interband_ε2": {"0.5 eV": 76, "0.75 eV": 54, "1 eV": 38, "1.25 eV": 35, "1.5 eV": 32, "2 eV": 27, "3 eV": 18, "5 eV": 8.1}, "plasmonic_quality_−ε1/ε2_at_633_nm": 0.12, "colour_CIELAB": {"L*": 82, "a*": 1, "b*": 0, "C*": 1}, "sunlight_absorbed_by_an_opaque_piece_percent": 36, "daylight_through_a_10_nm_film_percent": 17, "width_of_hyperbolic_range_eV": 0.0, "absorption_of_a_small_sphere_in_water_um2_per_um3": {"400 to 700 nm": 12, "700 to 1350 nm": 4.1}, "mean_interband_ε2_from_800_to_2500_nm": 44}, "ground_state": {"method": "r²SCAN", "program": "our DFT code", "energy_above_hull_meV_per_atom": 4, "magnetic_order_without_4f_moments": "none"}, "notes_on_the_results": {"notes": ["The free electrons' plasma energy is 4.78 eV (5.5 along a, 3.6 along b and 5.0 along c). The plasmon is given for light polarised along a, where the crystal conducts best. With the transitions between bands, the lowest plasmon lies at 14.61 eV, where that polarisation's ε₁ rises through zero and ε₂, with the free electrons' part, is 0.33.", "For light polarised along a, the ε₂ of the transitions between bands is already over 1 at 0.3 eV, the lowest energy that is looked at, so no onset is given. A clear window, in which it stays under 1 just above the plasmon, is looked for only where the plasmon lies under 5 eV.", "At 633 nm, depending on the polarisation, it reflects 58% along a, 62% along b and 62% along c, a contrast of 4 points.", "The absorption of a small sphere of it in water has no strong, clear peak between 0.5 and 5 eV, but rises to 64 μm² per μm³ by 5 eV. The sphere's plasmon needs ε₁ near −3.5 and a small ε₂.", "From 0.53 eV to 1.81 eV, ε₁ is negative for one polarisation and positive for another. But to count as hyperbolic it has to be larger in size than ε₂ in both, and no such range is 0.05 eV wide. Within that stretch it comes nearest at 1.16 eV, where ε is −18 + 31i along a, 8.5 + 43i along b and −7.0 + 36i along c."]}, "run_times": {"this_property": ["Our DFT code, r²SCAN single point with independent-particle optics (12 atoms, 360 k-points, 81 empty bands): 54 min on 4 vCPUs (AMD EPYC)."]}}